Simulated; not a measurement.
{"formula": "MoAl3", "space_group": "C2/m", "property": "orbital make-up of the electronic states", "method": {"name": "r²SCAN, with Löwdin's projections of the states", "program": "our DFT code", "known_error": "In our tests on 61 crystals, our DFT code and VASP agreed within 0.05 eV on a centre and 1 point on a share nine times in ten, but another choice of orbitals often changes a share by 10 to 60% of itself, and typically moves a centre by 0.1 eV, or by 0.3 for an early metal's d and 0.7 for a metal's p."}, "notes": ["Our DFT code projects the states on free atoms' orbitals, made orthogonal by Löwdin's method, and our own script averages over energy, so counts and shares are approximate.", "A shell's centre is the mean energy of the middle 80% of its filled states, over all its element's atoms, and its marks are the means around their 10% and 90% points. Its count includes its share of the bonds, so a formally empty shell has one too.", "Energies are from the Fermi level, and states are counted down to −17 eV. A shell may have gaps between its marks, so its centre is a mean and needn't be a level. Weight in a distant band can pull a mark far out, and the centre too.", "Densities of states are of both spins, and are converged to about 5%, except beside narrow peaks and in dips. Those at the Fermi level are averaged over about 0.1 eV, so beside a steep edge they take in its tail.", "The rest of the states lies in shells that aren't named, such as most elements' outer s, or in no orbital, as between the atoms. Most metals' empty p shells aren't projected on, so their neighbours' counts and shares take in part of that weight.", "The remaining notes are on the crystal's structure and ground state.", "A measured crystal that otherwise matches it is reported with a distortion to a lower symmetry, which the calculated one lacks."], "caution": "The crystal's structure or ground state is in some doubt; see the notes after the results.", "structure": {"cell": {"a": 16.374, "b": 3.585, "c": 8.345, "beta": 102.07}, "sites": [["Mo", "4i", 0.0734, 0, 0.1788], ["Mo", "4i", 0.3048, 0, 0.272], ["Al", "4i", 0.0655, 0, 0.6776], ["Al", "4i", 0.1875, 0, 0.9698], ["Al", "4i", 0.1889, 0, 0.4798], ["Al", "4i", 0.3124, 0, 0.7795], ["Al", "4i", 0.4343, 0, 0.5798], ["Al", "4i", 0.4401, 0, 0.0842]], "relaxed_in": "r²SCAN", "starting_structure": "a calculated one from the Alexandria database"}, "values": {"filled_shells": {"Mo 4d": {"electrons_per_atom": 5.8, "centre_eV": -2.21, "lower_mark_eV": -5.1, "upper_mark_eV": -0.7}, "Al 3p": {"electrons_per_atom": 2.1, "centre_eV": -4.03, "lower_mark_eV": -8.2, "upper_mark_eV": -1.2}}, "states_at_the_fermi_level_per_eV_per_atom": 0.025, "mean_states_per_eV_per_atom_in_ranges_from_the_fermi_level": {"−1.5 to 0 eV": 0.51, "−0.3 to 0 eV": 0.15, "0 to 0.3 eV": 0.02, "0 to 1.5 eV": 0.33}, "shares_at_the_fermi_level_percent": {"Al 3p": 45, "Mo 4d": 38, "the rest": 17}, "states_at_the_fermi_level_per_eV_per_atom_of_its_element": {"Mo 4d": 0.038, "Al 3p": 0.015}}, "ground_state": {"method": "r²SCAN", "program": "our DFT code", "energy_above_hull_meV_per_atom": 0, "magnetic_order": "none"}, "notes_on_the_results": {"notes": ["Within 1.5 eV of the Fermi level the density of states, per eV and atom and averaged over about 0.1 eV, is highest (0.86) at −1.40 eV. Within 1.5 eV of the Fermi level it is lowest (0.016) at +0.10 eV.", "The remaining notes are on the crystal's structure and ground state.", "An estimate puts this formula's other structure higher. It rests on a stored DFT result in VASP's r²SCAN, shifted by a fit to the scale of our DFT code's r²SCAN. Only the shift depends on a structure that a learned potential relaxed.", "The ground state's bands, in r²SCAN, touch or overlap only slightly, and that functional can close a real gap."]}, "run_times": {"this_property": ["Our DFT code, r²SCAN single point with density of states (16 atoms, 500 k-points, 2,888-point k-mesh for the density of states): 68 s on 16 vCPUs (AMD EPYC)."]}}